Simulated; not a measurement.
{"molecule": "ZnMe(OSiMe3)", "what": "The cross section and rate for the ionisation of methyl(trimethylsiloxo)zinc by electrons, with its polarisability, in the gas", "formula": "C4H12OSiZn", "ligands": {"Me": "methyl", "OSiMe3": "trimethylsiloxo"}, "about": "Each species is calculated as one molecule in vacuum, in its lowest form found. Molecules are chosen to fill series, and some have never been made.", "series": ["The ions of MMe(OSiMe3), in the gas", "The ions of Zn(OSiMe3)X, in the gas", "The ions of ZnMeX, in the gas", "The ions of ZnMe₂₋ₙ(OSiMe3)ₙ, in the gas"], "method": {"structure": "The lowest form found of the neutral, a singlet, from starts that the learned potential OrbMol-v2 proposed. It was relaxed in ωB97X-D3(BJ), in PySCF.", "cross_section": "The binary-encounter-Bethe (BEB) model of Kim and Rudd (Phys. Rev. A 50, 3954), a formula with no fitted constant, on the binding and kinetic energies of Hartree–Fock orbitals from PySCF 2.15.1. Those are in def2-TZVP. The level with the largest share (94%) of the orbital that ωB97X-D3(BJ)'s ion lacks is moved to ωB97M-V's vertical ionisation energy, as is any that lies above that, and the others keep Hartree–Fock's energies, which are often too deep. The rates depend strongly on those levels, so they're rougher than the peak. It's the total over all the ions that a collision gives, but leaves out excitation followed by autoionisation. Orbitals of like energies are listed together. Atoms beyond Ne have that basis uncontracted, and SBKJC core potentials, after Huo and Kim (Chem. Phys. Lett. 319, 576). Ionisation from those cores is left out.", "on_G₀W₀'s_levels": "The same sum, on ωB97X-D3(BJ)'s orbitals in that basis, with their binding energies from PySCF's G₀W₀ (density-fitted, by analytic continuation), and with no level moved. Each estimates a band of the photoelectron spectrum, without spin–orbit coupling, though beyond about 20 eV a real band often breaks up into satellites. Levels that DFT puts deeper than 40 eV only keep DFT's energies, and are marked so. A level's make-up is Löwdin's, in the free atoms' orbitals.", "dipole_and_polarisability": "ωB97M-V without its VV10 term, in PySCF, with all electrons in x2c-TZVPPall and diffuse functions. The polarisability is the electronic part alone, from the dipole in small static fields."}, "checks_against_measurements": ["On 13 measured peak cross sections of main-group molecules (etchants, CO2 and halides of Si, Ga, Ge and Sn), BEB on Hartree–Fock's levels is off by a mean of 1.54 Å² (20.6%), and it misses the limits that were set beforehand (20% in values, 50% in their differences, and 85% of those with the right sign). Its mean signed error is -9.8%, and its largest is 3.71 Å². Its differences between related molecules are 38% off, and 10 of the 11 that are clearly not zero have the right sign. On those 13, BEB on G₀W₀'s levels is off by 22.7%, and misses the limits too. On 7 more (alcohols, oxides of nitrogen and C2H2), which are too few to judge, the two are off by 12.5% and 20.6%, or 16.1% and 19.5% with a rough value for SiMe4.", "The rates, and the cross sections away from the peak, aren't checked.", "On 240 measured photoelectron bands up to 20 eV, of 50 small closed-shell molecules with no metal (matched in order), G₀W₀ is off by a mean of 0.24 eV (1.6%) and at most 1.0 eV, which passes the limit of 3% that was set beforehand. On 58 measured first bands of closed shells, many with heavy atoms, G₀W₀ is off by a mean of 0.15 eV (1.3%) and at most 0.5 eV, which passes the limit of 3% that was set beforehand. Radicals' aren't checked.", "On 16 measured polarisabilities (of hydrides, halides, three metallocenes and OsO4), ωB97M-V is off by a mean of 0.31 Å³ (3.6%), which passes the limit of 6% that was set beforehand, as do its trends. It had no case like this one, so this counts as unchecked."], "vertical_ionisation_energy_eV": {"ωB97M-V": 9.58, "PBE0-D3(BJ)": 9.27, "r²SCAN-D4": 9.04, "B2GP-PLYP-D3(BJ)": 9.78}, "Hartree–Fock_orbitals_[binding_eV,kinetic_eV,electrons]": [[10.9, 37.7, 4, "moved to the ionisation energy"], [11.3, 30.9, 2], [13.0, 49.6, 4], [13.8, 42.8, 2], [14.1, 26.5, 2], [14.6, 28.5, 8], [15.1, 26.7, 6], [17.1, 56.1, 2], [21.4, 250.3, 2], [21.7, 297.3, 8], [24.7, 32.9, 4], [25.0, 44.1, 2], [25.8, 30.7, 2], [34.1, 73.2, 2], [106.2, 151.2, 6], [158.5, 79.2, 2], [304.5, 435.9, 8], [557.9, 794.4, 2]], "BEB_cross_section_Å²": {"10 eV": 0.108, "12 eV": 0.724, "15 eV": 2.2, "20 eV": 6.54, "30 eV": 12.6, "50 eV": 17.8, "70 eV": 19.0, "100 eV": 18.7, "200 eV": 15.1, "500 eV": 9.17, "1000 eV": 5.67}, "its_peak": {"eV": 76, "Å²": 19.1}, "BEB_rate_coefficient_for_Maxwellian_electrons_m³_per_s": {"kT = 2 eV": {"value": 4.1e-16, "with_the_methods'_highest_and_lowest_ionisation_energies": [3.8e-16, 5.3e-16]}, "kT = 3 eV": {"value": 3.4e-15, "with_the_methods'_highest_and_lowest_ionisation_energies": [3.3e-15, 4e-15]}, "kT = 5 eV": {"value": 2.3e-14, "with_the_methods'_highest_and_lowest_ionisation_energies": [2.3e-14, 2.5e-14]}, "kT = 10 eV": {"value": 1.3e-13, "with_the_methods'_highest_and_lowest_ionisation_energies": [1.2e-13, 1.3e-13]}}, "on_G₀W₀'s_levels": {"G₀W₀_levels_[binding_eV,kinetic_eV,electrons,make-up]": [[10.0, 44.6, 4, "50% C 2p, 32% O 2p"], [11.0, 33.1, 2, "69% C 2p"], [11.7, 52.2, 4, "50% O 2p, 26% C 2p"], [12.7, 55.6, 2, "33% C 2p, 31% O 2p"], [13.3, 27.2, 2, "58% C 2p, 40% H 1s"], [13.7, 31.4, 4, "56% C 2p, 34% H 1s"], [14.0, 35.1, 4, "56% C 2p, 37% H 1s"], [14.2, 26.2, 4, "56% C 2p, 31% H 1s"], [14.3, 34.6, 2, "52% C 2p, 29% H 1s"], [15.3, 92.7, 2, "34% C 2p, 21% Zn 3d"], [17.2, 293.2, 8, "96% Zn 3d"], [17.5, 193.8, 2, "61% Zn 3d, 23% O 2p"], [21.8, 33.8, 4, "51% C 2s, 38% H 1s"], [22.2, 37.9, 2, "53% C 2s, 40% H 1s"], [22.6, 31.0, 2, "49% C 2s, 33% H 1s"], [28.7, 73.4, 2, "78% O 2s"], [90.6, 150.5, 6, "100% Zn 3p", "DFT's"], [137.9, 78.8, 2, "99% Zn 3s", "DFT's"], [278.7, 435.5, 8, "99% C 1s", "DFT's"], [521.7, 793.9, 2, "100% O 1s", "DFT's"]], "BEB_cross_section_Å²": {"10 eV": 0.00399, "12 eV": 0.581, "15 eV": 2.58, "20 eV": 7.21, "30 eV": 13.8, "50 eV": 19.2, "70 eV": 20.5, "100 eV": 20.2, "200 eV": 16.5, "500 eV": 10.1, "1000 eV": 6.24}, "its_peak": {"eV": 77, "Å²": 20.6}, "BEB_rate_coefficient_for_Maxwellian_electrons_m³_per_s": {"kT = 2 eV": 4e-16, "kT = 3 eV": 3.6e-15, "kT = 5 eV": 2.5e-14, "kT = 10 eV": 1.4e-13}, "agreement": "Its first level, at 9.96 eV, is 4% above ωB97M-V's vertical ionisation energy. Its peak is 8% above that on Hartree–Fock's levels, and its rate at kT = 3 eV is 5% above theirs."}, "in_ωB97M-V": {"dipole_moment_D": 1.51, "mean_polarisability_Å³": 15.3}, "atoms_in_ωB97X-D3(BJ)_Å": "Zn 0.000 0.000 0.000; C 1.708 0.843 0.269; H 2.440 0.128 0.674; H 1.624 1.684 0.976; H 2.105 1.236 -0.681; C -4.246 -1.537 -0.850; Si -2.497 -1.266 -1.449; C -1.823 -2.865 -2.159; C -2.492 0.036 -2.801; O -1.577 -0.776 -0.191; H -4.670 -0.607 -0.440; H -4.272 -2.298 -0.053; H -4.900 -1.879 -1.668; H -2.443 -3.222 -2.998; H -1.802 -3.657 -1.393; H -0.795 -2.732 -2.536; H -1.473 0.208 -3.188; H -3.120 -0.270 -3.654; H -2.879 0.997 -2.427", "run_times": ["ωB97X-D3(BJ) relaxations of a neutral species, with its vibrations, and its single points in four functionals and with spin–orbit coupling, and its ions at that structure, its Hartree–Fock orbitals and its dipole in small fields, in PySCF (19 atoms): 1,107 s on 8 vCPUs (AMD EPYC).", "ωB97X-D3(BJ) single points of a neutral and its cation, with the neutral's Hartree–Fock orbitals and G0W0 levels, in PySCF (19 atoms): 189 s on 8 vCPUs (AMD EPYC)."]}